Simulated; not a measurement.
{"formula": "C4H3BrClN3", "space_group": "P2_1/c", "property": "refractive index and optical absorption", "method": {"name": "r²SCAN+rVV10 by independent particles, moved to HSE06's gap, without excitons, local fields, phonons or spin–orbit coupling", "program": "dft", "known_error": "In our tests on three crystals of molecules or rare-gas atoms the refractive index was 6 to 9% too high, partly because their relaxed cells are denser than the measured ones."}, "notes": ["Local fields, which are strong in a molecule or a molecular ion, would lower the index most along its bonds, and can halve the birefringence.", "The onsets rest on HSE06's gap, which is too narrow in such crystals, and leave out excitons, which lower a real edge and so take back much of that error, or reverse it. In our two tests, that gap lay 0.3 and 0.4 eV above the measured edge of absorption.", "Coordinates of k are in the reciprocal axes of the conventional cell.", "The remaining notes are on the crystal's structure and ground state.", "In a crystal of molecules, the gap in r²SCAN+rVV10 was typically 35 to 45% narrower than by G₀W₀ in our tests."], "values": {"refractive_index_at_long_wavelengths": 1.84, "electronic_permittivity": 3.38, "refractive_index_at_589_nm": 1.89, "refractive_index_at_589_nm_by_polarisation": {"along b": 1.66, "at 20° from a": 1.85, "at 20° from c": 2.13}, "birefringence_at_long_wavelengths": 0.411, "birefringence_at_589_nm": 0.465, "abbe_number": 22, "onset_of_direct_absorption_at_1_per_μm_eV": 4.27, "onset_above_band_gap_eV": 0.14, "onset_of_direct_absorption_at_10_per_μm_eV": 4.35, "direct_absorption_at_589_nm_per_μm": 0, "efficiency_of_an_ideal_solar_cell_0.5_μm_thick_by_direct_absorption_percent": 0.0}, "structure": {"cell": {"a": 6.004, "b": 7.768, "c": 13.279, "beta": 90.47}, "sites": [["C", "4e", 0.0143, 0.2409, 0.1795], ["C", "4e", 0.0143, 0.7437, 0.9225], ["C", "4e", 0.2075, 0.6588, 0.9596], ["C", "4e", 0.3082, 0.6221, 0.7962], ["H", "4e", 0.1619, 0.1802, 0.2106], ["H", "4e", 0.1672, 0.6964, 0.1119], ["H", "4e", 0.392, 0.5666, 0.0754], ["N", "4e", 0.136, 0.6992, 0.7539], ["N", "4e", 0.2526, 0.6352, 0.0565], ["N", "4e", 0.3536, 0.5953, 0.8918], ["Br", "4e", 0.2037, 0.1778, 0.9875], ["Cl", "4e", 0.4904, 0.0433, 0.7863]], "relaxed_in": "r²SCAN+rVV10", "starting_structure": "a measured one from the Crystallography Open Database"}, "ground_state": {"method": "r²SCAN+rVV10", "program": "dft", "energy_above_hull_meV_per_atom": 211, "magnetic_order": "none"}, "notes_on_the_results": {"notes": ["Every transition is moved up by 0.83 eV, which makes the least direct gap 4.27 eV, as in HSE06. The band gap in HSE06 is 4.13 eV, and without phonons nothing is absorbed between the two.", "The transition across r²SCAN+rVV10's least direct gap, at a point near k = (0.42, 0, 0.42), is weak: its Kane energy 2|p|²/m is 0.10 eV, as a mean over polarisations. That is summed over the 2 transitions within about 0.03 eV of the lowest. The first transition at that point whose mean Kane energy is 1 eV or more lies 0.84 eV higher. But absorption is strong just above that gap, so the transition across the least direct gap doesn't describe the edge.", "The polarisations' onsets lie close together: their spread, from where one reaches 1 per μm to where all do, is 0.05 eV.", "Up to 11 eV, the mean ε₂, smoothed by 0.1 eV, has 5 peaks, of which the lowest in energy and the most prominent are 3.6 at 4.8 eV, 3.9 at 5.3 eV, 4.5 at 6.4 eV and 3.5 at 8.1 eV.", "The remaining notes are on the crystal's structure and ground state.", "Its volume ends 6% smaller than in the measured structure from which it began. The calculation leaves out thermal and zero-point expansion."]}, "run_times": {"this_property": ["HSE06 single point with band energies (48 atoms, 12 k-points, bands at 8 k-points): 45 s on 16 vCPUs (AMD EPYC).", "r²SCAN+rVV10 single point with independent-particle optics (48 atoms, 30 k-points, 232 bands, k·p interpolation between the k-points): 37 s on 16 vCPUs (AMD EPYC).", "r²SCAN+rVV10 single point with independent-particle optics (48 atoms, 30 k-points, 1 k-point for the optics, 73 empty bands): 30 s on 16 vCPUs (AMD EPYC).", "Together these used 30 vCPU-minutes."]}}